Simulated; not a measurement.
{"formula": "Rb3HClF", "space_group": "P2_1/m", "property": "orbital make-up of the electronic states", "method": {"name": "r²SCAN+rVV10, with Löwdin's projections of the states", "program": "our DFT code", "known_error": "In our tests on 61 crystals, our DFT code and VASP agreed within 0.05 eV on a centre and 1 point on a share nine times in ten, but another choice of orbitals often changes a share by 10 to 60% of itself, and typically moves a centre by 0.1 eV, or by 0.3 for an early metal's d and 0.7 for a metal's p."}, "notes": ["Our DFT code projects the states on free atoms' orbitals, made orthogonal by Löwdin's method, and our own script averages over energy, so counts and shares are approximate.", "A shell's centre is the mean energy of the middle 80% of its filled states, over all its element's atoms, and its marks are the means around their 10% and 90% points. Its count includes its share of the bonds, so a formally empty shell has one too.", "What a shell has below the lowest energy that is counted, as in the 2s bands of N, O and F, is left out, so its count can be short.", "Energies are from the valence-band top, and states are counted down to −12 eV, or −17 for Rb 4p. A shell may have gaps between its marks, so its centre is a mean and needn't be a level. Weight in a distant band can pull a mark far out, and the centre too.", "The shares of the highest filled and the lowest empty state are means over any states that are degenerate with them. Those within 0.3 eV can differ, since a flatter band nearby can outweigh that state.", "These states are calculated without spin–orbit coupling, which would split Rb 4p.", "The remaining notes are on the crystal's structure and ground state.", "The gap in r²SCAN+rVV10 is typically 20 to 30% too narrow, by our tests."], "caution": "Some of these results are doubtful; see the notes after them.", "structure": {"cell": {"a": 7.403, "b": 4.272, "c": 10.901, "beta": 102.38}, "sites": [["Rb", "2e", 0.0377, 0.25, 0.1613], ["Rb", "2e", 0.2209, 0.25, 0.5164], ["Rb", "2e", 0.5637, 0.25, 0.1655], ["H", "2e", 0.2368, 0.25, 0.9489], ["Cl", "2e", 0.653, 0.25, 0.6884], ["F", "2e", 0.8709, 0.25, 0.3572]], "relaxed_in": "r²SCAN+rVV10", "starting_structure": "a calculated one from the Alexandria database"}, "values": {"filled_shells": {"Rb 4p": {"electrons_per_atom": 6.0, "centre_eV": -10.13, "lower_mark_eV": -10.5, "upper_mark_eV": -9.8}, "H 1s": {"electrons_per_atom": 1.6, "centre_eV": -0.16, "lower_mark_eV": -0.4, "upper_mark_eV": 0.0}, "Cl 3p": {"electrons_per_atom": 5.8, "centre_eV": -2.47, "lower_mark_eV": -2.8, "upper_mark_eV": -2.3}, "F 2p": {"electrons_per_atom": 5.9, "centre_eV": -2.74, "lower_mark_eV": -2.9, "upper_mark_eV": -2.5}}, "shares_within_0.3_eV_of_the_valence_band_top_percent": {"H 1s": 83, "Cl 3p": 1, "the rest": 16}, "shares_within_0.3_eV_of_the_conduction_band_bottom_percent": {"H 1s": 1, "the rest": 98}, "shares_of_the_highest_filled_state_percent": {"H 1s": 93, "the rest": 6}, "shares_of_the_lowest_empty_state_percent": {"H 1s": 2, "the rest": 98}}, "ground_state": {"method": "r²SCAN+rVV10", "program": "our DFT code", "energy_above_hull_meV_per_atom": 28, "magnetic_order": "none"}, "notes_on_the_results": {"notes": ["The highest energy at which Rb 4p holds most of the states is −9.68 eV, and the next band begins 6.70 eV above that.", "The rest of the states lies in shells that aren't named, such as most elements' outer s, or in no orbital, as between the atoms. At the conduction-band bottom it is so large that the named shells are a poor description. Most metals' empty p shells aren't projected on, so their neighbours' counts and shares take in part of that weight."]}, "run_times": {"this_property": ["Our DFT code, r²SCAN+rVV10 single point with density of states (12 atoms, 72 k-points, 624-point k-mesh for the density of states): 44 s on 16 vCPUs (Intel Xeon)."]}}